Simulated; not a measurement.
{"film": "hydrogenated amorphous silicon nitride (SiN:H) with 20% H", "guest": "Ca", "method": "Plane-wave PAW DFT in our DFT code, at Γ, in fixed periodic cells with one added atom of the guest. Many starts were proposed by a learned potential, and r²SCAN found every structure here, with a cutoff of 330 eV, coarse grids and a held total spin. Energies are single points at those structures, with a free spin and the program's search for lower electronic states, in r²SCAN, r²SCAN+rVV10 and PBEsol at 570 eV, and in HSE06 and DD-PBE0 at 510 eV. (The cutoffs are smooth, and the program's warnings quote their upper ends, 10% higher.) Another method may prefer another site, spin or path than r²SCAN's. DD-PBE0 is PBE0 with 1/ε∞ of exact exchange, here 0.28. A full shell with a wide gap was tested for a magnetic state only in r²SCAN. There is no spin–orbit coupling, and no thermal or zero-point term. A cell's highest filled and lowest empty Kohn–Sham levels are given where they lie at the guest, shifted for its images, which can put them outside the gap.", "cells": "The film is modelled by 5 periodic cells, with no surface, which were chosen from 12 for a low energy and a wide gap. Each was built from chosen groups, with no dangling bond, by Wooten, Winer and Weaire's bond switching on our own rough springs, at a chosen 2.5 g/cm³, so its chemistry is assumed, and a deposited film has more defects. The learned potential PET-MAD-S 1.6 then relaxed each, with or without a brief anneal, and kept whichever of 40 or more local disturbances lowered it, and r²SCAN+rVV10 relaxed it to zero stress. This record uses 4 of them. Once relaxed, the fourth has one twofold N.", "check_against_measurements": "We found no measured energy of solution or charge level to check these against. Ten ions' bonds in silica, two silicate glasses and As₂Se₃ were a mean of 3.7% from those in X-ray absorption, and mostly too long, which missed our mark of 3%. The measured ions have compensating charges nearby, which these lack, and six are in a glass of another composition.", "known_errors": "Cells scatter by a median 0.14 eV, and in 10 trials another seed's first search moved the stablest energy by a mean of 0.15 eV (each about 6% of a typical one), and at worst by 0.65 eV. In cells four times as large, 9 energies at charge +1 moved by a mean of 0.02 eV (about 1%), 16 at +2 by 0.10 eV (2%), and 10 at higher charges by 0.25 eV (5%), and at worst by 0.53 eV. About a tenth of charged sites have a potential that is centred away from the guest, and can be further off. VASP's r²SCAN, at the same structures, differed from 21 energies of solution by a mean of 0.04 eV (1.5%). A search twice as hard found a site over 0.1 eV lower for 16 of 81 charges, and ended that much higher for 3. Real films have rarer and deeper sites, and other defects, than a few small cells do, and their density may differ.", "film_alone": {"atoms_in_a_cell": {"Si": 44, "N": 62, "H": 26}, "density_g_per_cm3": 2.55, "r²SCAN_permittivity_at_Γ_as_a_median_of_three_cells": {"static": 6.71, "optical": 3.53}, "gap_at_Γ_eV": {"r²SCAN": 4.3, "r²SCAN+rVV10": 4.19, "PBEsol": 3.71, "HSE06": 5.17, "DD-PBE0": 6.19}, "flaws_summed_over_these_cells": {"N with 4 bonds": 1, "N with 2 bonds": 1}}, "definitions": "An energy of solution is that of moving one atom from its own crystal (fcc Ca, relaxed in each semilocal method on a dense mesh), or from the vacuum, to the lowest site found in a cell. Any electrons go to or from the middle of that method's gap. A real contact sets another Fermi level, and each eV higher adds the charge × 1 eV, so a negative energy needn't mean that the metal dissolves. A charge is the whole cell's, and needn't be the guest's oxidation state. Its images are corrected by Kumagai and Oba's scheme. Charges from 0 to +2 were tried. A learned potential relaxed over 100 starts in a cell, in its voids and its bonds, and at each charge r²SCAN relaxed the lowest few and some others. In cell 3 r²SCAN also started from low sites found there for Sc. The guest replaces no atom, so a slow reaction with the film could end lower. A charge has values only if r²SCAN leaves no loose electron, hole or spin in the film in at least half of the cells, though the film's own bonds may take up or give a pair of electrons. A level under 0 or over the gap lies in a band. Two of the film's atoms count as bonded up to 0.33 Å over their covalent radii's sum, unless both are Si, Ge, B or P and they share two or more N, O or C neighbours. A bond is listed as broken or made only if their distance also changes by over 0.5 Å, and a metal's contacts with metals, Si or Ge aren't listed.", "stablest_charge_at_mid-gap": {"r²SCAN": "0", "r²SCAN+rVV10": "0", "PBEsol": "0", "HSE06": "0", "DD-PBE0": "0"}, "its_mean_energy_of_solution_eV": {"from_its_crystal": {"r²SCAN": -2.38, "r²SCAN+rVV10": -2.57, "PBEsol": -2.14}, "from_the_free_atom": {"r²SCAN": -4.48, "r²SCAN+rVV10": -4.81, "PBEsol": -4.25, "HSE06": -3.78, "DD-PBE0": -3.8}}, "mean_charge_levels_over_the_valence_edge_eV": {"r²SCAN": {"+2/0": 1.68}, "r²SCAN+rVV10": {"+2/0": 1.68}, "PBEsol": {"+2/0": 1.55}, "HSE06": {"+2/0": 2.41}, "DD-PBE0": {"+2/0": 2.95}}, "methods_agree_on": {"the_stablest_charge": true, "the_sign_from_its_crystal": true, "the_sign_from_the_free_atom": true}, "by_charge": {"0": {"mean_from_its_crystal_eV": {"r²SCAN": -2.38, "r²SCAN+rVV10": -2.57, "PBEsol": -2.14}, "mean_from_the_free_atom_eV": {"r²SCAN": -4.48, "r²SCAN+rVV10": -4.81, "PBEsol": -4.25, "HSE06": -3.78, "DD-PBE0": -3.8}, "r²SCAN_lowest_sites": {"cell 1": {"from_its_crystal_eV": -2.5, "film's_bonds_changed": {"broken": {"Si–N": 1, "N–H": 1}, "made": {"Si–H": 1}}, "neighbours_Å": "H 2.21, N 2.29, H 2.48, N 2.57, N 2.60, N 2.77", "guest's_Bader_charge_e": 1.58, "cell's_moment_μB": 0, "atoms_within_3.6_Å_of_the_guest_xyz": "H 1.15 1.88 0.09; N 0.90 -0.35 2.08; H -0.92 -1.87 1.34; N -0.37 -1.41 -2.11; N -2.46 -0.26 -0.83; N -0.91 2.21 -1.40; H -0.28 -0.74 -2.88; Si -0.05 -1.61 2.56; H -3.00 -0.41 0.02; Si -2.52 1.37 -1.56; Si -2.07 -1.77 -1.82; Si 2.08 2.26 1.19; Si 1.10 -2.42 -2.11; H 2.91 -1.54 -0.86; N 2.53 -1.44 -1.80; N 3.09 0.91 1.40"}, "cell 2": {"from_its_crystal_eV": -1.97, "film's_bonds_changed": {"broken": {"N–H": 2}, "made": {"H–H": 1}}, "neighbours_Å": "H 2.22, N 2.36, N 2.39, H 2.45, N 2.59, N 2.96", "guest's_Bader_charge_e": 1.6, "cell's_moment_μB": 0, "atoms_within_3.6_Å_of_the_guest_xyz": "H 0.06 2.22 -0.11; N -0.97 -0.69 -2.03; N 0.07 -0.79 2.25; H -2.22 -0.55 0.88; H -2.49 -0.35 0.20; N 2.41 -0.16 -0.93; H 1.99 -0.66 -1.74; N 2.05 1.17 1.78; Si 1.70 -0.41 2.44; N 2.56 -1.61 1.45; H 2.88 1.25 1.19; Si -1.38 0.54 -3.15; H -2.93 1.83 0.62; Si 0.23 3.44 0.69; Si -1.32 -2.36 -2.32; Si 3.31 -1.39 -0.06"}, "cell 3": {"from_its_crystal_eV": -2.63, "film's_bonds_changed": {"broken": {"Si–N": 2, "N–H": 2}, "made": {"Si–N": 2, "Si–H": 1, "N–H": 1}}, "neighbours_Å": "N 2.42, N 2.46, N 2.47, N 2.48, N 2.57, N 2.58, H 2.60", "guest's_Bader_charge_e": 1.54, "cell's_moment_μB": 0, "atoms_within_3.6_Å_of_the_guest_xyz": "N 1.68 -1.62 0.66; N 1.03 2.21 0.29; N 0.58 -0.95 -2.21; N -2.15 -1.15 0.50; H -0.14 -1.64 -1.93; N -1.60 0.62 -1.92; N -0.45 -0.67 2.45; H 0.09 -2.60 -0.15; H 2.53 0.29 -0.80; H 0.33 2.58 0.94; Si -0.21 0.41 -2.93; H -1.81 1.60 -1.75; Si 0.89 -1.91 2.12; Si 2.94 -0.53 0.35; N -0.63 -2.89 -0.80; H -0.96 2.80 -0.96; Si 0.46 2.85 -1.26; Si -1.56 -1.94 1.96; N 0.70 1.86 -2.61; N -2.51 1.28 1.72; Si -2.22 -2.38 -0.70; N 2.80 0.47 1.77; Si -1.42 0.64 3.03; Si -3.39 0.05 0.76; Si 2.44 2.12 1.34"}, "cell 4": {"from_its_crystal_eV": -2.42, "film's_bonds_changed": {"broken": {"Si–N": 1, "N–H": 1}, "made": {"Si–H": 1}}, "neighbours_Å": "H 2.20, N 2.33, N 2.37, H 2.57, N 2.67", "guest's_Bader_charge_e": 1.59, "cell's_moment_μB": 0, "atoms_within_3.6_Å_of_the_guest_xyz": "H 0.23 0.25 2.18; N 1.96 -1.27 -0.07; N 0.72 2.24 -0.29; H -0.39 1.46 -2.08; N -2.49 0.66 0.68; N -0.73 0.64 -2.60; N 0.35 -2.31 2.08; H -2.98 -0.16 1.04; Si -0.55 3.19 0.28; Si 0.43 -0.90 3.11; Si 0.63 -0.31 -3.22; Si 1.92 -2.41 -1.30; N 0.99 -1.94 -2.71; N -2.16 2.76 -0.71; N 2.13 0.46 -2.84; N -0.99 2.82 1.98"}}}, "+2": {"mean_from_its_crystal_eV": {"r²SCAN": -1.45, "r²SCAN+rVV10": -1.75, "PBEsol": -1.52}, "mean_from_the_free_atom_eV": {"r²SCAN": -3.55, "r²SCAN+rVV10": -3.98, "PBEsol": -3.63, "HSE06": -3.42, "DD-PBE0": -3.52}, "r²SCAN_lowest_sites": {"cell 1": {"from_its_crystal_eV": -0.89, "charge_correction_in_that_eV": 1.1, "film's_bonds_changed": "none", "neighbours_Å": "N 2.46, N 2.48, N 2.66, N 2.77, N 2.83", "guest's_Bader_charge_e": 1.65, "cell's_moment_μB": 0, "atoms_within_3.6_Å_of_the_guest_xyz": "N -1.96 1.17 0.90; N 2.15 -1.10 0.58; H -1.52 1.01 1.82; N -0.06 2.65 -0.11; N -0.01 -1.75 2.15; N -1.34 -0.82 -2.36; H 2.33 -1.63 -0.28; H 2.20 1.12 -1.45; H -2.24 -0.97 -1.89; N 2.24 1.96 1.03; Si 1.60 -2.21 1.78; Si -1.73 2.83 0.45; Si 0.86 2.93 1.40; H -1.97 -2.66 0.84; N 0.22 1.66 -3.02; Si 0.51 2.95 -1.74; Si -1.35 0.79 -3.16; N 0.07 2.22 2.80; Si 3.18 1.60 -0.44"}, "cell 2": {"from_its_crystal_eV": -1.62, "charge_correction_in_that_eV": 1.05, "film's_bonds_changed": "none", "neighbours_Å": "N 2.49, N 2.55, N 2.58, N 2.70, N 2.95, N 2.97, N 2.98, N 3.07", "guest's_Bader_charge_e": 1.62, "cell's_moment_μB": 0, "atoms_within_3.6_Å_of_the_guest_xyz": "N 0.69 2.39 0.01; N 2.02 -1.41 -0.66; N -2.41 -0.86 0.32; N 1.33 0.93 -2.16; N -2.26 0.53 -1.82; N -2.31 1.71 0.76; N 2.25 0.72 1.82; H 2.77 -0.78 -0.95; N -0.94 -1.84 2.26; H 2.28 0.62 -1.97; Si 1.55 2.30 1.57; Si 1.26 -2.31 -1.99; Si -2.83 -1.04 -1.36; H 3.03 0.73 1.14; Si -3.02 0.31 1.47; Si 1.37 2.60 -1.72; Si -2.63 1.96 -0.95; N 0.29 -3.30 -0.96; N 0.28 -1.42 -3.21; Si -2.36 -2.31 1.25; N 1.94 -2.00 2.22; H -2.12 0.69 -2.81"}, "cell 3": {"from_its_crystal_eV": -1.67, "charge_correction_in_that_eV": 0.92, "film's_bonds_changed": {"broken": {"Si–N": 1}, "made": {"Si–N": 2}}, "neighbours_Å": "N 2.38, N 2.53, N 2.56, H 2.59, N 2.62, N 2.65, H 2.66, N 2.77", "guest's_Bader_charge_e": 1.57, "cell's_moment_μB": 0, "atoms_within_3.6_Å_of_the_guest_xyz": "N 2.00 -0.76 1.02; N -0.43 -1.44 2.03; N 1.45 -1.46 -1.52; H 0.24 0.41 -2.55; N -1.48 2.09 -0.55; N 0.42 2.31 1.24; H -1.74 0.01 -2.01; N -2.35 0.37 1.41; H 0.90 -2.31 -1.62; Si -0.13 3.06 -0.18; Si 2.66 -1.52 -0.29; Si 1.35 -1.60 2.28; N -2.36 -2.06 -0.03; Si -1.38 -0.16 2.82; Si 1.38 -0.44 -2.89; Si -1.95 1.49 -2.11; Si -1.27 -2.73 1.26; Si -2.53 2.00 0.90; N 1.04 2.91 -1.42; N -0.26 1.03 3.36; Si -3.40 -0.83 0.72"}, "cell 4": {"from_its_crystal_eV": -1.61, "charge_correction_in_that_eV": 1.09, "film's_bonds_changed": "none", "neighbours_Å": "N 2.38, N 2.66, N 2.69, N 2.70, N 3.03", "guest's_Bader_charge_e": 1.63, "cell's_moment_μB": 0, "atoms_within_3.6_Å_of_the_guest_xyz": "N 1.25 -1.43 -1.43; N 2.56 -0.21 0.72; N -0.17 -2.51 0.96; N 0.09 2.04 -1.77; H 1.72 2.23 0.79; H -0.25 1.50 -2.58; N -1.58 2.54 0.49; Si 2.65 -1.50 -0.43; N 1.12 -0.66 2.86; H -1.14 -2.81 0.91; Si 2.88 1.44 0.29; N -3.13 0.48 -0.82; N -0.84 1.35 2.87; Si -0.05 -1.96 2.64; Si -1.28 3.01 -1.20; Si -3.10 1.65 0.50; N -1.65 -1.25 2.91; H -1.87 0.04 -3.07"}}}}, "charges_with_no_value": {"+1": "In r²SCAN much of the spin lies in the film, away from the guest, in most or all of the cells."}, "doubts": ["Some of these results are doubtful; see the notes after them."], "notes_on_the_results": {"doubts": ["No lower charge than the stablest was tried.", "At charge 0 in cell 4, the guest binds to or undoes a flaw of the cell's own (N with 2 bonds), which may hold some of the charge, and may be rarer in a real film.", "At charge +2 in cell 4, the guest binds to or undoes a flaw of the cell's own (N with 2 bonds), which may hold some of the charge, and may be rarer in a real film."]}, "run_times": ["the guest's starting places, by geometry alone, 4 runs: 12 to 13 s each on 4 vCPUs (AMD EPYC).", "relaxations with a learned potential, and not DFT, 24 runs (133 atoms): 4 to 37 s each on one shared H100.", "relaxations at each charge, in r²SCAN at the searches' cutoff, in our DFT code, 4 runs (133 atoms): 542 to 1,171 s each on 8 vCPUs (AMD EPYC, Intel Xeon).", "relaxations at each charge, in r²SCAN at the searches' cutoff, in our DFT code, 6 runs (133 atoms): 32 to 124 s each on 4 vCPUs (AMD EPYC 9755, Intel Xeon).", "single points in r²SCAN, then r²SCAN+rVV10, then PBEsol, with the search for lower states, in our DFT code, 12 runs (132 to 133 atoms): 40 to 200 s each on 8 vCPUs (AMD EPYC, Intel Xeon).", "single points in HSE06, then DD-PBE0, with the search for lower states, in our DFT code, 6 runs (132 to 133 atoms): 13 to 18 s each on one H200.", "relaxations of the film with the guest taken out, in r²SCAN at the searches' cutoff, in our DFT code, 4 runs (132 atoms): 138 to 649 s each on 4 vCPUs (AMD EPYC, Intel Xeon).", "single points in r²SCAN, with the search for lower states, in our DFT code, 4 runs (132 atoms): 40 to 583 s each on 8 vCPUs (AMD EPYC, Intel Xeon).", "single points in HSE06, then DD-PBE0, with the search for lower states, in our DFT code, 6 runs (133 atoms): 113 to 248 s each on 16 vCPUs (AMD EPYC, Intel Xeon 6975P-C).", "the free atom in r²SCAN, in our DFT code (1 atoms): 54 s on 8 vCPUs (AMD EPYC).", "the free atom in r²SCAN+rVV10, in our DFT code (1 atoms): 56 s on 8 vCPUs (AMD EPYC).", "the free atom in PBEsol, in our DFT code (1 atoms): 7 s on 8 vCPUs (AMD EPYC).", "the free atom in HSE06, in our DFT code (1 atoms): 33 s on 8 vCPUs (AMD EPYC).", "the free atom in DD-PBE0, in our DFT code (1 atoms): 113 s on 8 vCPUs (Intel Xeon).", "the guest's own crystal, relaxed in r²SCAN, in our DFT code (1 atoms): 35 s on 8 vCPUs (AMD EPYC).", "the guest's own crystal, relaxed in r²SCAN+rVV10, in our DFT code (1 atoms): 47 s on 8 vCPUs (AMD EPYC).", "the guest's own crystal, relaxed in PBEsol, in our DFT code (1 atoms): 14 s on 8 vCPUs (AMD EPYC)."]}